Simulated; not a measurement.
{"formula": "AgHg2InTe4", "space_group": "I-42m", "property": "infrared spectrum", "method": {"name": "r²SCAN+rVV10, from the harmonic vibrations at Γ and the Born charges, with the response to a field in r²SCAN", "program": "dft", "known_error": "In our tests of r²SCAN on 200 measured infrared and Raman lines of 41 crystals, half of the frequencies were within 1.6% and nine in ten within 7%, soft ones worst, but no intensity was compared with a measurement."}, "notes": ["By symmetry, the optical modes are 2A1 + 2B1, seen in Raman spectra alone; 4B2 + 6E, seen in both Raman and infrared spectra; and A2, seen in neither.", "The lines are at their harmonic, transverse frequencies. Stability away from Γ wasn't calculated. Only some are described one by one, mostly the strongest. Intensities are areas, averaged over directions and for a mole of the formula as it's written. A relative one has the largest as 100. Brackets give the direction of the field that is absorbed. Only the main shares of the kinetic energy are given. A line with no motion named may still stretch bonds.", "The remaining notes are on the crystal's structure and ground state.", "r²SCAN+rVV10 puts Cu's and Ag's filled d levels too high, so such a compound's gap is typically 0.6 to 1.1 eV too narrow, and can close."], "caution": "Some of these results are doubtful; see the notes after them.", "structure": {"cell": {"a": 6.501, "c": 12.904}, "sites": [["Ag", "2a", 0, 0, 0], ["Hg", "4d", 0, 0.5, 0.25], ["In", "2b", 0, 0, 0.5], ["Te", "8i", 0.2475, 0.2475, 0.1223]], "relaxed_in": "r²SCAN+rVV10", "starting_structure": "a calculated one, made by putting other elements into a structure from the Materials Project or the Crystallography Open Database and relaxing it with the learned potential PET-OMat"}, "values": {"infrared_active_lines": 10, "strongest_line_cm-1": null}, "ground_state": {"method": "r²SCAN+rVV10", "program": "dft", "energy_above_hull_meV_per_atom": 1, "magnetic_order": "none"}, "notes_on_the_results": {"notes": ["In r²SCAN+rVV10 the gap is only 0.05 eV, which is too small for us to rely on the response to a field. The response to a field didn't converge with the k-points. The DFT code puts the error of ε∞ at 31. So the spectrum's numbers are only as calculated, and none but the number of lines counts as a value.", "Of the other modes, the infrared spectrum allows those at 36, 45 and 138 cm⁻¹, and forbids those at 22, 121, 123, 132 and 144 cm⁻¹.", "The Born charges, as means over directions and each element's atoms, are 1.27 for Ag, 2.98 for Hg, 2.84 for In and −2.52 for Te.", "The lowest frequency is too near zero to tell whether the crystal would distort, since for such a vibration a real one under 20 cm⁻¹ can't be told from an imaginary one.", "The highest longitudinal wave lies at 171 cm⁻¹.", "Spin–orbit coupling closes the gap in r²SCAN+rVV10, so these values, which leave it out, may be far off."]}, "run_times": {"this_property": ["r²SCAN+rVV10 finite-difference Γ-point phonons with their ground state (8 atoms, 147 k-points): 4.0 min on 16 vCPUs (Intel Xeon).", "r²SCAN DFPT permittivity and Born charges with their ground state (8 atoms, 147 k-points, 320-point k-mesh for the field's response in a reduced basis): 2.7 min on 16 vCPUs (AMD EPYC).", "r²SCAN DFPT permittivity and Born charges with their ground state (8 atoms, 600 k-points, 1,920-point k-mesh for the field's response in a reduced basis): 12 min on 32 vCPUs (Intel Xeon).", "Together these used 8.1 vCPU-hours."]}}